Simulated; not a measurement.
{"material": "amorphous Si₅₉Mg₂₇B₁₄ oxynitride with 54% N", "nominal_atomic_percent": {"B": 6.07, "Mg": 11.7, "N": 30.59, "O": 26.06, "Si": 25.57}, "how_its_cells_were_made": "The learned potential PET-MAD-S 1.6 cooled 6 melts of about 98 atoms (starting temperature 4000 to 4300 K) at 110 to 120 K/ps, with its pressure corrected to DFT's, to 45% of their starting temperature, and then to 300 K in a few ps. VASP, in r²SCAN+rVV10 without spin, then relaxed each glass's atoms and volume at 0 K. Springs kept the hot anions from pairing. So fast a quench leaves more disorder than a real glass has, and the composition may really crystallise or unmix.", "caution": "Some of these results are doubtful; see the notes after them.", "cells": 6, "density": {"method": "The volume that VASP's r²SCAN+rVV10 gave after the learned potential's quench.", "known_error": "It was 4% from the measured density (root mean square) in 45 oxide glasses and dense films.", "g_per_cm3": 2.76}, "thermal_conductivity": {"method": "Calculated by the harmonic theory of Allen and Feldman, in r²SCAN+rVV10 without spin, by our plane-wave PAW DFT code. That relaxed each cell's atoms again at its volume, to 0.003 eV/Å, and found its force constants by perturbation theory, at 500 eV and Γ. They were interpolated to 4×4×4 wavevectors, with the long-ranged forces of the Born charges. A mode's diffusivity sums its couplings to the others by the heat flux, and we gave that sum's delta function a Gaussian's standard deviation of 1.6 to 1.7 meV, which is four spacings of the lower half of the modes. The modes have Bose–Einstein statistics, and the structure is frozen at every temperature. Anharmonicity, the long free paths of sound waves, any electrons' heat and a film's interfaces are left out.", "known_error": "It usually reads low, and it failed its check on films. For about 55 bulk oxide glasses at room temperature, it gave a median 0.8 of the measured value, and 0.65 to 1.1 for eight in ten. About a quarter of those were measured as diffusivities, which we multiplied by our own heat capacities. For 19 oxide and nitride films the median was 0.8 too, but that range was 0.5 to 1.6, and it predicted the changes between one laboratory's films no better than assuming none. In–Zn and In–Ga–Zn oxides read 0.45 to 0.75, and no oxide of Hf or Zr could be checked. Other temperatures are nearly unchecked, and the cold values can be much lower still, as Si₃N₄'s was at 100 K.", "numerical_tests": "In tests on three to fourteen oxide cells each, other k-points, a higher cutoff or HSE06 moved the value at 300 K by under 2%. Twice the atoms moved Al₂O₃'s by 2%, and SiO₂'s by −1 ± 8%. VASP's force constants, with our own sum, agreed within 3% in two cells.", "cautions": ["Some of these results are doubtful; see the notes after them."], "at_300_k_w_per_m_k": 1.12, "its_standard_error_over_the_cells": 0.02, "by_cell_at_300_k_w_per_m_k": {"1": 1.08, "2": 1.14, "3": 1.11, "4": 1.18, "5": 1.15, "6": 1.07}, "thermal_diffusivity_at_300_k_mm2_per_s": 0.529, "by_temperature_w_per_m_k": {"100 K": 0.465, "150 K": 0.711, "200 K": 0.892, "250 K": 1.02, "300 K": 1.12, "400 K": 1.25, "500 K": 1.33, "600 K": 1.38}, "notes_on_the_results": {"cautions": ["In cell 4, halving or doubling the Gaussian changes the value at 100 K by 11%."]}}, "minimum_thermal_conductivity": {"method": "Cahill and Pohl's formula, for comparison, with the speeds of sound from Voigt's averages of VASP's r²SCAN+rVV10 elastic constants. For those a learned potential proposed how the ions follow a strain.", "known_error": "For about 75 oxides and nitrides, the value at 300 K was a median 1.0 times the measured one, and 0.7 to 1.6 for eight in ten. Such cells' Young's moduli average about a fifth under the measured ones, so the speeds are probably a tenth low.", "longitudinal_and_transverse_speeds_km_per_s": [8.05, 4.55], "at_300_k_w_per_m_k": 1.4, "at_high_temperature_w_per_m_k": 1.9}, "thermodynamics": {"method": "Our harmonic sums over the same r²SCAN+rVV10 modes of our DFT code, at constant volume.", "known_error": "They weren't checked against measurements. They leave out anharmonicity, expansion, the glass transition and the configurational entropy.", "heat_capacity_j_per_g_k": {"100 K": 0.227, "150 K": 0.393, "200 K": 0.54, "250 K": 0.664, "300 K": 0.768, "400 K": 0.922, "500 K": 1.02, "600 K": 1.09}, "vibrational_entropy_at_300_k_j_per_k_and_mole_of_atoms": 12.3, "zero_point_energy_mev_per_atom": 105.0}, "vibrations": {"method": "Our sums over the same harmonic r²SCAN+rVV10 modes and Allen–Feldman diffusivities of our DFT code, with the cells pooled. A participation ratio is 1 where all atoms share a mode's energy equally.", "known_error": "They weren't checked against measurements. In four cells of various glasses, VASP's wavenumbers agreed within about 5 cm⁻¹ (root mean square). So small a cell describes the lowest band poorly, and overstates a localised mode's participation ratio.", "columns": ["per cent of the modes", "their mean diffusivity in mm²/s", "per cent of the conductivity at 300 K", "their mean participation ratio at Γ", "per cent of the infrared intensity at Γ, by the Born charges of every cell"], "by_wavenumber_per_cm": {"0 to 100": [2.4, 1.325, 10.1, 0.26, 0.2], "100 to 200": [10.4, 0.744, 23.6, 0.39, 1.4], "200 to 300": [13.0, 0.619, 22.9, 0.42, 2.7], "300 to 400": [12.9, 0.561, 18.4, 0.46, 3.6], "400 to 500": [11.9, 0.441, 11.6, 0.46, 7.4], "500 to 600": [9.3, 0.335, 5.8, 0.4, 6.6], "600 to 700": [7.7, 0.242, 2.8, 0.31, 6.9], "700 to 800": [6.8, 0.181, 1.5, 0.25, 9.3], "800 to 900": [7.4, 0.198, 1.4, 0.22, 17.9], "900 to 1000": [6.9, 0.206, 1.0, 0.19, 15.4], "1000 to 1100": [4.6, 0.206, 0.5, 0.13, 9.9], "1100 to 1200": [3.5, 0.177, 0.2, 0.1, 7.0], "1200 to 1300": [1.6, 0.138, 0.1, 0.05, 4.8], "1300 to 1400": [1.1, 0.08, 0.0, 0.04, 3.5], "1400 to 1500": [0.4, 0.068, 0.0, 0.03, 1.4], "1500 to 1600": [0.1, 0.044, 0.0, 0.02, 0.3], "1900 to 2000": [0.3, 0.024, 0.0, 0.02, 1.7]}}, "dielectric_response": {"method": "Perturbation theory in r²SCAN+rVV10 by our DFT code, on a shifted 2×2×2 mesh, with the ions' part from the harmonic modes at Γ. One soft mode can dominate that part in a cell, so these are medians over every cell.", "known_error": "These weren't themselves checked against measurements. In 356 oxide cells both constants were a median 2% above those of a method in VASP, whose static constant erred by about 25% against measured oxides. That one was 1.6 to 1.8 times too high for five of nine films with much La or Zr, and only 0.4 to 0.6 of the four highest measured constants, those of Nb₂O₅, SrTa₂O₆, LaLuO₃ and a bismuth borate.", "electronic_dielectric_constant": 3.22, "static_dielectric_constant": 7.77, "mean_born_charges_e": {"B": 2.0, "Mg": 2.08, "N": -2.21, "O": -1.89, "Si": 3.14}}, "notes_on_the_results": {"caution": ["In these cells, as last relaxed in r²SCAN+rVV10 by our DFT code, boron has only two neighbours within 2 Å at 5 of 36 sites. The learned potential's fast quench often leaves such atoms, which a real glass needn't have. In r²SCAN+rVV10, cells with them typically have a harmonic mode at 1,800 to 2,100 cm⁻¹, which cells without them lack."]}, "run_times": ["r²SCAN+rVV10 relaxation, perturbation theory with a field and Allen–Feldman sums in our DFT code, 6 runs (97 to 99 atoms): 306 to 398 s each on 16 vCPUs (AMD EPYC, Intel Xeon)."]}